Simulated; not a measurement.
{"material": "amorphous Ta₅₁Ti₄₉ oxide", "nominal_atomic_percent": {"O": 69.28, "Ta": 15.67, "Ti": 15.05}, "how_its_cells_were_made": "The learned potential PET-MAD-S 1.6 cooled 6 melts of about 102 atoms (starting temperature 3700 to 4200 K) at 81 to 93 K/ps, with its pressure corrected to DFT's, to 45% of their starting temperature, and then to 300 K in a few ps. VASP, in r²SCAN+rVV10 without spin, then relaxed each glass's atoms and volume at 0 K. Springs kept the hot anions from pairing. So fast a quench leaves more disorder than a real glass has, and the composition may really crystallise or unmix.", "cell": "Number 3 of 6. One cell's values scatter about the glass's.", "atoms_in_the_cell": {"O": 70, "Ta": 16, "Ti": 15}, "structure": {"method": "A learned potential's quench, last relaxed in r²SCAN+rVV10 by our DFT code.", "cubic_cell_side_angstrom": 10.917, "positions_angstrom": {"O": [[9.34, 6.99, 1.89], [3.26, 0.09, 4.47], [6.09, 9.76, 3.56], [4.2, 2.93, 9.66], [10.8, 4.63, 9.67], [3.76, 4.98, 1.68], [2.41, 1.08, 9.26], [10.54, 0.66, 1.15], [10.82, 6.02, 6.89], [3.8, 7.71, 8.28], [5.35, 0.73, 10.86], [8.46, 0.34, 4.21], [8.77, 2.16, 6.13], [8.4, 4.99, 5.29], [7.93, 1.38, 1.52], [8.6, 8.9, 5.84], [1.61, 7.05, 1.51], [1.59, 4.12, 5.86], [5.97, 1.86, 8.48], [4.95, 5.33, 7.09], [7.66, 6.84, 7.4], [8.98, 3.23, 0.34], [2.09, 1.12, 6.46], [1.91, 9.33, 10.59], [8.63, 6.12, 10.39], [1.52, 4.64, 3.08], [4.25, 0.33, 7.44], [7.01, 4.52, 9.02], [8.63, 4.45, 2.78], [1.47, 9.85, 7.91], [3.99, 3.08, 6.93], [1.18, 7.24, 9.18], [5.79, 1.09, 5.43], [1.25, 9.21, 2.29], [3.19, 9.14, 6.0], [7.34, 8.56, 9.62], [1.64, 7.16, 3.91], [5.27, 1.34, 2.63], [7.9, 10.87, 10.4], [2.85, 10.79, 1.74], [10.72, 0.1, 6.42], [10.27, 6.56, 4.2], [0.34, 2.64, 7.81], [3.78, 5.37, 4.44], [6.18, 6.73, 1.08], [4.59, 5.35, 9.58], [7.3, 8.96, 1.26], [7.31, 2.6, 3.64], [10.55, 2.92, 4.17], [9.22, 4.42, 7.82], [10.6, 0.22, 9.5], [10.07, 8.64, 10.84], [0.46, 8.77, 5.65], [9.75, 8.65, 8.24], [6.25, 3.93, 0.89], [1.72, 1.87, 2.67], [6.73, 3.44, 6.83], [6.06, 8.88, 6.83], [3.36, 2.58, 4.4], [0.63, 10.91, 4.11], [7.05, 7.09, 3.59], [7.77, 10.76, 7.62], [8.76, 2.14, 9.09], [4.95, 9.81, 9.27], [4.83, 9.2, 1.02], [2.42, 6.63, 6.31], [4.05, 7.65, 2.73], [9.95, 9.04, 3.37], [3.56, 7.12, 0.01], [2.32, 4.95, 8.32]], "Ta": [[6.18, 9.93, 10.7], [9.15, 1.2, 10.87], [5.29, 3.86, 8.33], [6.57, 0.67, 3.83], [5.07, 5.38, 0.5], [4.41, 9.29, 7.44], [8.81, 3.26, 4.63], [7.93, 8.69, 7.63], [7.68, 1.68, 7.64], [9.75, 10.06, 4.91], [0.9, 0.89, 8.18], [5.9, 8.16, 2.52], [2.81, 8.67, 1.14], [0.39, 8.91, 9.3], [0.53, 4.54, 7.88], [1.71, 10.32, 5.66]], "Ti": [[2.96, 6.55, 9.27], [3.48, 1.16, 3.01], [3.94, 1.59, 5.96], [3.34, 5.08, 6.19], [7.66, 3.18, 1.73], [8.67, 6.2, 3.43], [4.34, 1.14, 9.36], [8.96, 4.47, 9.76], [7.7, 5.05, 7.12], [0.19, 7.63, 2.66], [2.84, 5.99, 3.03], [0.78, 6.97, 5.6], [1.51, 3.29, 4.16], [8.53, 7.79, 0.21], [0.98, 0.18, 2.25]]}}, "density": {"method": "The volume that VASP's r²SCAN+rVV10 gave after the learned potential's quench.", "known_error": "It was 4% from the measured density (root mean square) in 45 oxide glasses and dense films.", "g_per_cm3": 6.04}, "thermal_conductivity": {"method": "Calculated by the harmonic theory of Allen and Feldman, in r²SCAN+rVV10 without spin, by our plane-wave PAW DFT code. That relaxed the cell's atoms again at its volume, to 0.003 eV/Å, and found its force constants by perturbation theory, at 500 eV and Γ. They were interpolated to 4×4×4 wavevectors, with the long-ranged forces of the Born charges. A mode's diffusivity sums its couplings to the others by the heat flux, and we gave that sum's delta function a Gaussian's standard deviation of 1.2 meV, which is four spacings of the lower half of the modes. The modes have Bose–Einstein statistics, and the structure is frozen at every temperature. Anharmonicity, the long free paths of sound waves, any electrons' heat and a film's interfaces are left out.", "known_error": "It usually reads low, and it failed its check on films. For about 55 bulk oxide glasses at room temperature, it gave a median 0.8 of the measured value, and 0.65 to 1.1 for eight in ten. About a quarter of those were measured as diffusivities, which we multiplied by our own heat capacities. For 19 oxide and nitride films the median was 0.8 too, but that range was 0.5 to 1.6, and it predicted the changes between one laboratory's films no better than assuming none. In–Zn and In–Ga–Zn oxides read 0.45 to 0.75, and no oxide of Hf or Zr could be checked. Other temperatures are nearly unchecked, and the cold values can be much lower still, as Si₃N₄'s was at 100 K.", "at_300_k_w_per_m_k": 0.785, "along_x_y_and_z_at_300_k_w_per_m_k": [0.832, 0.788, 0.737], "by_temperature_w_per_m_k": {"100 K": 0.376, "150 K": 0.527, "200 K": 0.639, "250 K": 0.723, "300 K": 0.785, "400 K": 0.868, "500 K": 0.916, "600 K": 0.946}}, "dielectric_response": {"method": "Perturbation theory in r²SCAN+rVV10 by our DFT code, on a shifted 2×2×2 mesh, with the ions' part from the harmonic modes at Γ. One soft mode can dominate that part in a cell.", "known_error": "These weren't themselves checked against measurements. In 356 oxide cells both constants were a median 2% above those of a method in VASP, whose static constant erred by about 25% against measured oxides. That one was 1.6 to 1.8 times too high for five of nine films with much La or Zr, and only 0.4 to 0.6 of the four highest measured constants, those of Nb₂O₅, SrTa₂O₆, LaLuO₃ and a bismuth borate.", "electronic_dielectric_constant": 4.76, "static_dielectric_constant": 24.9, "mean_born_charges_e": {"O": -2.56, "Ta": 6.41, "Ti": 5.11}}, "run_times": ["r²SCAN+rVV10 relaxation, perturbation theory with a field and Allen–Feldman sums in our DFT code (101 atoms): 633 s on 16 vCPUs (AMD EPYC)."]}